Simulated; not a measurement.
{"formula": "Ca2PtIn", "space_group": "Amm2", "property": "orbital make-up of the electronic states", "method": {"name": "r²SCAN, with Löwdin's projections of the states", "program": "our DFT code", "known_error": "In our tests on 61 crystals, our DFT code and VASP agreed within 0.05 eV on a centre and 1 point on a share nine times in ten, but another choice of orbitals often changes a share by 10 to 60% of itself, and typically moves a centre by 0.1 eV, or by 0.3 for an early metal's d and 0.7 for a metal's p."}, "notes": ["Our DFT code projects the states on free atoms' orbitals, made orthogonal by Löwdin's method, and our own script averages over energy, so counts and shares are approximate.", "A shell's centre is the mean energy of the middle 80% of its filled states, over all its element's atoms, and its marks are the means around their 10% and 90% points. Its count includes its share of the bonds, so a formally empty shell has one too.", "Energies are from the Fermi level, and states are counted down to −12 eV, or −17 for In 5s and In 5p. A shell may have gaps between its marks, so its centre is a mean and needn't be a level. Weight in a distant band can pull a mark far out, and the centre too.", "Densities of states are of both spins, and are converged to about 5%, except beside narrow peaks and in dips. Those at the Fermi level are averaged over about 0.1 eV, so beside a steep edge they take in its tail.", "The rest of the states lies in shells that aren't named, such as most elements' outer s, or in no orbital, as between the atoms. Most metals' empty p shells aren't projected on, so their neighbours' counts and shares take in part of that weight.", "The empty d shell of Ca is projected on for the shares, and not for the counts.", "The d shell of Ca is wide enough to take in part of the neighbours' states, so its weight at the Fermi level can be too high.", "These states are calculated without spin–orbit coupling, which would split In 5p and Pt 5d."], "values": {"filled_shells": {"Pt 5d": {"electrons_per_atom": 9.4, "centre_eV": -2.87, "lower_mark_eV": -3.5, "upper_mark_eV": -2.1}, "In 5s": {"electrons_per_atom": 1.6, "centre_eV": -5.67, "lower_mark_eV": -7.2, "upper_mark_eV": -1.8}, "In 5p": {"electrons_per_atom": 2.9, "centre_eV": -2.04, "lower_mark_eV": -4.1, "upper_mark_eV": -0.3}}, "states_at_the_fermi_level_per_eV_per_atom": 0.52, "mean_states_per_eV_per_atom_in_ranges_from_the_fermi_level": {"−1.5 to 0 eV": 0.45, "−0.3 to 0 eV": 0.53, "0 to 0.3 eV": 0.54, "0 to 1.5 eV": 0.67}, "shares_at_the_fermi_level_percent": {"Ca 3d": 36, "In 5p": 32, "Pt 5d": 8, "In 5s": 2, "the rest": 23}, "states_at_the_fermi_level_per_eV_per_atom_of_its_element": {"Ca 3d": 0.37, "Pt 5d": 0.17, "In 5s": 0.039, "In 5p": 0.65}}, "structure": {"cell": {"a": 4.46, "b": 4.295, "c": 11.178}, "sites": [["Ca", "2a", 0, 0, 0], ["Ca", "2b", 0.5, 0, 0.2922], ["Pt", "2a", 0, 0, 0.7211], ["In", "2b", 0.5, 0, 0.5848]], "relaxed_in": "r²SCAN", "starting_structure": "a calculated one from the Alexandria database"}, "ground_state": {"method": "r²SCAN", "program": "our DFT code", "energy_above_hull_meV_per_atom": 104, "magnetic_order": "none"}, "notes_on_the_results": {"notes": ["Within 1.5 eV of the Fermi level the density of states, per eV and atom and averaged over about 0.1 eV, is highest (0.92) at +0.50 eV. It stays above half of that from −0.68 to +1.38 eV. Within 1.5 eV of the Fermi level it is lowest (0.30) at the lower end of that range."]}, "run_times": {"this_property": ["Our DFT code, r²SCAN single point with density of states, 2 runs (4 atoms, 648 k-points, 3,840-point k-mesh for the density of states): 38 to 41 s each on 16 vCPUs (Intel Xeon).", "Of these, the runs added for the analysis of the shells (methods run: r²SCAN) used 10 vCPU-minutes.", "Of these, the runs added for the analysis of the Fermi level (methods run: r²SCAN) used 11 vCPU-minutes.", "A calculation may also rest on runs that weren't added for it."]}}